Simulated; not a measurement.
{"formula": "Fe14CoNi", "space_group": "Cmmm", "property": "electric field gradients and quadrupole couplings", "method": {"name": "r²SCAN", "program": "our DFT code", "known_error": "In our tests on 74 crystals, none a known magnet or with a U, 83 quadrupole couplings lay typically 10% from the measured ones, but small ones can be far off, and in four salts with nearly degenerate d orbitals Fe's Mössbauer splittings were mostly 1.6 to 3 times too large."}, "notes": ["The gradients are for atoms at rest. Vzz is the tensor's principal value of largest size. A coupling is the size of eQVzz/h, for the isotope's tabulated quadrupole moment Q (Stone, IAEA, INDC(NDS)-0833, 2021). A site's number counts its element's sites in the structure's order.", "The gradient at Ni is less sure than the known error says. In our repeats of gradients over 0.3 × 10²¹ V/m² that passed our other checks, our DFT code's and VASP's sizes differed by over a quarter at 17 of 48 sites of Ni and 12 of 44 of Ir, against 4% of all others.", "The gradients are those of the magnetic state, whose order, uneven filling of the orbitals or slight distortion can give a site a gradient or an asymmetry that the structure's symmetry forbids. Where it makes a site's atoms differ, the largest is given. An NQR line leaves out the hyperfine field of that order, which would split it.", "The remaining notes are on the crystal's structure and ground state.", "r²SCAN puts the magnetic metals Cr, Fe and Co too low in energy beside many of their compounds, so one that has been made can seem unstable, most of all where that element is among its competing phases.", "r²SCAN can give a metal moments that are too large, or that the real one lacks, and can choose the wrong order."], "caution": "Some of these results are doubtful; see the notes after them.", "values": {"sites": {"Fe1": {"Vzz_1e21_V_per_m2": -0.44, "asymmetry": 0.13}, "Fe2": {"Vzz_1e21_V_per_m2": 0.14, "asymmetry": 0.58}, "Fe3": {"Vzz_1e21_V_per_m2": -0.58, "asymmetry": 0.68}, "Fe4": {"Vzz_1e21_V_per_m2": 3.62, "asymmetry": 0.78}, "Fe5": {"Vzz_1e21_V_per_m2": 1.34, "asymmetry": 0.86}, "Fe6": {"Vzz_1e21_V_per_m2": 1.68, "asymmetry": 0.74}, "Co": {"Vzz_1e21_V_per_m2": 3.23, "asymmetry": 0.21, "Vzz_axis": "along a", "isotope": "59Co", "quadrupole_coupling_size_MHz": 32.8, "highest_NQR_line_MHz": 6.99}, "Ni": {"Vzz_1e21_V_per_m2": 1.58, "asymmetry": 0.34, "isotope": "61Ni", "quadrupole_coupling_size_MHz": 6.17, "highest_NQR_line_MHz": 3.15}}}, "structure": {"cell": {"a": 5.691, "b": 8.082, "c": 8.07}, "sites": [["Fe", "2a", 0, 0, 0], ["Fe", "2b", 0.5, 0, 0], ["Fe", "4e", 0.25, 0.25, 0], ["Fe", "4f", 0.25, 0.25, 0.5], ["Fe", "8n", 0, 0.2489, 0.2498], ["Fe", "8o", 0.2528, 0, 0.2517], ["Co", "2c", 0.5, 0, 0.5], ["Ni", "2d", 0, 0, 0.5]], "relaxed_in": "r²SCAN", "starting_structure": "a calculated one from the Alexandria database"}, "ground_state": {"method": "r²SCAN", "program": "our DFT code", "energy_above_hull_meV_per_atom": 5, "magnetic_order": "ferromagnetic"}, "notes_on_the_results": {"notes": ["By Löwdin's projections, Co's d orbitals hold 7.78 electrons, and dxy + dx²−y² − (dxz + dyz)/2 − dz² is +0.03, with z along the axis of Vzz. These counts move charge from anions to cations, so they compare only between sites with like neighbours, and to about 0.03 electron. A positive imbalance makes Vzz more positive, but uneven p orbitals, which aren't counted, often outweigh it.", "At Fe1, Fe2, Fe3, Fe4, Fe5, Fe6 and Ni, a coarser mesh of k-points may change the gradient by up to a quarter, or by 0.04 × 10²¹ V/m² where it is small.", "Where the asymmetry is near 1, Vzz's sign and axis say little."]}, "run_times": {"this_property": ["Our DFT code, r²SCAN single point with electric field gradients, 2 runs (16 atoms, spin-polarised): 69 s (500 k-points) and 1.8 min (968 k-points) on 16 vCPUs (AMD EPYC).", "Our DFT code, r²SCAN single point (16 atoms, 1,152 k-points, spin-polarised): 2.4 min on 16 vCPUs (AMD EPYC).", "Together these used 85 vCPU-minutes."]}}